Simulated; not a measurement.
{"formula": "Rb6Sn3Cl14", "space_group": "P3", "property": "relaxed structure and formation energy", "method": {"name": "r²SCAN+rVV10", "program": "dft"}, "notes": ["A learned potential took the relaxation's first steps, and DFT finished it. No distortion of lower symmetry was looked for, except any that an order of spins or orbitals brings, so the crystal may be unstable against one.", "The values with spin–orbit coupling rest on a further run, with no atom moved. All the others leave it out.", "The hull is built from a list of measured and predicted phases of these elements, in the same method. Most of those were relaxed by a learned potential and then loosely by DFT, which in a few left the potential's cell as it was.", "A label such as Rb1 counts that element's sites, in the structure's order.", "The formation energy is relative to bcc Rb, grey Sn and Cl₂ molecules.", "Our list of phases has no other structure of this formula, so none was compared.", "The gap of a halide in r²SCAN+rVV10 is typically 25 to 35% too narrow, by our tests."], "caution": "Some of these results are doubtful; see the notes after them.", "structure": {"cell": {"a": 10.891, "c": 8.01}, "sites": [["Rb", "3d", 0.0374, 0.4783, 0], ["Rb", "3d", 0.2699, 0.2219, 0.4697], ["Sn", "1a", 0, 0, 0.0236], ["Sn", "1b", "1/3", "2/3", 0.5709], ["Sn", "1c", "2/3", "1/3", 0.6457], ["Cl", "1a", 0, 0, 0.6476], ["Cl", "1b", "1/3", "2/3", 0.1724], ["Cl", "3d", 0.0411, 0.2179, 0.2008], ["Cl", "3d", 0.1936, 0.7556, 0.7416], ["Cl", "3d", 0.4563, 0.2541, 0.824], ["Cl", "3d", 0.5232, 0.1244, 0.4697]], "relaxed_in": "r²SCAN+rVV10", "before_relaxation": {"source": "a calculated one from the Alexandria database", "space_group": "P3", "cell": {"a": 11.472, "c": 8.136}, "sites": [["Rb", "3d", 0.0533, 0.4649, 0], ["Rb", "3d", 0.2723, 0.2044, 0.5216], ["Sn", "1a", 0, 0, 0.0769], ["Sn", "1b", "1/3", "2/3", 0.5658], ["Sn", "1c", "2/3", "1/3", 0.7191], ["Cl", "1a", 0, 0, 0.7029], ["Cl", "1b", "1/3", "2/3", 0.1822], ["Cl", "3d", 0.0525, 0.2177, 0.2447], ["Cl", "3d", 0.1861, 0.7373, 0.7374], ["Cl", "3d", 0.4652, 0.264, 0.8958], ["Cl", "3d", 0.5313, 0.1325, 0.5456]]}}, "values": {"formation_energy_eV_per_atom": -1.765, "energy_above_hull_meV_per_atom": 90, "cohesive_energy_eV_per_atom": 3.23, "band_gap_eV": 1.84, "gap_is_direct": false, "least_direct_gap_eV": 1.87, "density_g_per_cm3": 2.76, "volume_Å3_per_atom": 35.77, "magnetic_order": "none", "formation_energy_with_spin_orbit_eV_per_atom": -1.762, "band_gap_with_spin_orbit_eV": 1.84, "least_direct_gap_with_spin_orbit_eV": 1.87, "dimensions_of_bonding": 3, "is_polar": true, "nearest_neighbours_Å": {"Sn–Cl": 2.46, "Rb–Cl": 3.07}, "neighbours": {"Rb1": "7 Cl (6 at 3.15 to 3.40 and 1 at 4.06 Å) [1 more Cl at 4.51 Å]", "Rb2": "7 Cl at 3.07 to 3.42 Å", "Sn1 and Sn2": "4 Cl (3 at 2.57 to 2.60 and 1 at 3.01 to 3.19 Å) [SnCl₄, with angles of 93, 94, 122 and 123°]", "Sn3": "6 Cl at 2.46 Å [SnCl₆ octahedron]", "Cl1": "1 Sn at 3.01 Å and 3 Rb at 3.07 Å", "Cl2": "3 Rb at 3.15 Å and 1 Sn at 3.19 Å", "Cl3, Cl4 and Cl5": "1 Sn at 2.46 to 2.60 Å and 3 Rb at 3.25 to 3.40 Å", "Cl6": "1 Sn at 2.46 Å and 3 Rb (1 at 3.27, 1 at 3.42 and 1 at 4.06 Å)"}, "lowest_mixture_of_other_formulas": [{"formula": "Rb3SnCl5", "space_group": "Pnma", "share_of_atoms": 0.391, "formation_energy_eV_per_atom": -1.968, "structure_is_by_analogy": true}, {"formula": "Rb2SnCl6", "space_group": "Fm-3m", "share_of_atoms": 0.391, "formation_energy_eV_per_atom": -1.834, "structure_is_from": "the Materials Project"}, {"formula": "RbSnCl3", "space_group": "P2_1/c", "share_of_atoms": 0.217, "formation_energy_eV_per_atom": -1.691, "structure_is_by_analogy": true}], "energy_above_that_mixture_meV_per_atom": 90}, "notes_on_the_results": {"notes": ["The crystal's relaxation moved far from the starting structure.", "No moments survive from a start with parallel spins.", "The band gap is indirect, from L to a point near k = (0.31, 0.32, 0.14). The least direct gap lies at a point near k = (0.31, 0.31, 0.42). Here k is in the reciprocal axes of the conventional cell."], "on_the_method": {"known_error": "On compounds with a large volume per atom in our tests, it missed measured formation enthalpies by 0.06 eV per atom and volumes by 1.7% on average. Its competing phases and elements may have used any of our builds. Put on one zero, their energies agreed within 0.13 meV per atom in nine of ten, but about one magnetic run in fifty ended in another state."}}, "run_times": {"relaxation_and_ground_state": ["The learned potential PET-MAD, first guess at the structure, which DFT may not use (23 atoms): 9 s on 4 vCPUs (AMD EPYC).", "r²SCAN+rVV10 single point (23 atoms, 12 k-points, spin-polarised): 17 s on 16 vCPUs (Intel Xeon).", "r²SCAN+rVV10 single point (23 atoms, 9 k-points): 25 s on 4 vCPUs (Intel Xeon).", "r²SCAN+rVV10 relaxation, 2 runs (23 atoms): 22 s (48 k-points, 2 steps) and 37 s (12 k-points, 13 steps) on 16 vCPUs (Intel Xeon).", "r²SCAN+rVV10 single point with band energies, 3 runs (23 atoms, 12 k-points): from 27 s (bands at 27 k-points) to 50 s (bands at 75 k-points) on 16 vCPUs (Intel Xeon), summing to 1.7 min.", "r²SCAN+rVV10+SOC single point with band energies (23 atoms, 9 k-points, bands at 10 k-points): 41 s on 16 vCPUs (Intel Xeon).", "Together these used 61 vCPU-minutes."]}}